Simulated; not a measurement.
{"formula": "Hg2CdS3", "space_group": "Cmc2_1", "property": "Seebeck coefficient against doping and temperature", "of": {"carriers": "holes"}, "method": {"name": "Boltzmann equation at a constant relaxation time, on HSE06's bands with spin–orbit coupling, as our own script fitted them to its levels and r²SCAN's", "program": "The DFT code and BoltzTraP2 26.3.1", "known_error": "In our tests on 16 doped crystals with gaps under 1 eV in r²SCAN, it missed 66 measured coefficients by 20 μV/K in the median, and nine in ten by under 70."}, "notes": ["BoltzTraP2 interpolated the bands from 140 k-points that symmetry leaves distinct, and misses further points near the edges by about 2 meV.", "Each mass is that of one parabolic band with as many holes and the same conductivity or Seebeck coefficient.", "The values without an axis are for grains of all orientations side by side.", "While one sign of carrier conducts, the coefficient depends on how the relaxation time changes with energy, and not on its length. The second set of values has scattering in proportion to the density of states, which in doped crystals missed measurements by more, nearly always falling short, and sometimes had the wrong sign.", "Doping only moves the Fermi level in the static crystal's bands, which is crude at 10²¹ per cm³. Phonon drag and polarons are left out, and whether the crystal can be so doped or so heated isn't calculated."], "caution": "Some of these results are doubtful; see the notes after them.", "structure": {"cell": {"a": 12.475, "b": 7.204, "c": 6.789}, "sites": [["Hg", "8b", 0.1667, 0.1674, 0], ["Cd", "4a", 0, 0.3338, 0.4987], ["S", "4a", 0, 0.3359, 0.1254], ["S", "8b", 0.1655, 0.1673, 0.6227]], "relaxed_in": "r²SCAN+rVV10", "starting_structure": "a calculated one from the Alexandria database"}, "values": {"net_doping_per_cm3": [1e+18, 1e+19, 1e+20, 1e+21], "seebeck_coefficient_microvolt_per_K": {"300 K": [547, 351, 169, 56], "600 K": [649, 452, 260, 104], "900 K": [677, 510, 315, 139]}, "seebeck_coefficient_with_scattering_by_density_of_states_microvolt_per_K": {"300 K": [483, 289, 118, 34], "600 K": [584, 388, 200, 67], "900 K": [-114, 431, 254, 95]}, "seebeck_coefficient_by_axis_microvolt_per_K": {"a": {"300 K": [540, 343, 164, 54], "600 K": [643, 446, 255, 102], "900 K": [674, 505, 310, 137]}, "b": {"300 K": [546, 348, 164, 54], "600 K": [644, 446, 254, 102], "900 K": [674, 505, 310, 137]}, "c": {"300 K": [561, 365, 182, 59], "600 K": [663, 466, 272, 108], "900 K": [684, 520, 324, 144]}}, "conductivity_over_relaxation_time_1e18_per_ohm_m_s": {"300 K": [0.029, 0.29, 2.8, 26], "600 K": [0.027, 0.27, 2.7, 26], "900 K": [0.027, 0.27, 2.7, 26]}, "conductivity_over_relaxation_time_by_axis_1e18_per_ohm_m_s": {"a": {"300 K": [0.032, 0.31, 3.0, 26], "600 K": [0.029, 0.29, 2.8, 26], "900 K": [0.028, 0.27, 2.7, 25]}, "b": {"300 K": [0.032, 0.32, 3.1, 27], "600 K": [0.029, 0.29, 2.9, 26], "900 K": [0.028, 0.28, 2.8, 26]}, "c": {"300 K": [0.022, 0.23, 2.3, 26], "600 K": [0.024, 0.24, 2.5, 26], "900 K": [0.026, 0.25, 2.5, 26]}}, "undoped_seebeck_coefficient_microvolt_per_K": {"600 K": -671, "900 K": -433}, "undoped_seebeck_coefficient_with_scattering_by_density_of_states_microvolt_per_K": {"600 K": -832, "900 K": -543}, "undoped_seebeck_coefficient_by_axis_microvolt_per_K": {"a": {"600 K": -658, "900 K": -426}, "b": {"600 K": -654, "900 K": -423}, "c": {"600 K": -701, "900 K": -449}}, "undoped_conductivity_over_relaxation_time_1e18_per_ohm_m_s": {"600 K": 0.00024, "900 K": 0.012}, "undoped_conductivity_over_relaxation_time_by_axis_1e18_per_ohm_m_s": {"a": {"600 K": 0.00023, "900 K": 0.012}, "b": {"600 K": 0.00024, "900 K": 0.012}, "c": {"600 K": 0.00024, "900 K": 0.012}}, "undoped_carriers_of_each_sign_per_cm3": {"600 K": 920000000000000.0, "900 K": 5e+16}, "fermi_level_below_the_valence_band_top_eV": {"300 K": [-0.09, -0.03, 0.04, 0.21], "600 K": [-0.25, -0.13, 0.0, 0.2], "900 K": [-0.43, -0.25, -0.07, 0.18]}, "conductivity_mass_in_electron_masses": {"300 K": [0.98, 0.99, 1.0, 1.1], "600 K": [1.0, 1.0, 1.0, 1.1], "900 K": [1.1, 1.1, 1.1, 1.1]}, "seebeck_mass_in_electron_masses": {"300 K": [1.5, 1.5, 1.6, 1.9], "600 K": [1.7, 1.7, 1.7, 1.9], "900 K": [1.8, 1.8, 1.8, 1.8]}, "highest_power_factor_over_relaxation_time_1e10_W_per_m_K2_s": {"300 K": 8.9, "600 K": 28, "900 K": 50}, "doping_at_that_power_factor_per_cm3": {"300 K": 4e+20, "600 K": 8e+20, "900 K": 1e+21}, "seebeck_coefficient_at_that_power_factor_microvolt_per_K": {"300 K": 96, "600 K": 116, "900 K": 139}, "with_a_coefficient_of_at_least_100_microvolt_per_K": {"highest_power_factor_over_relaxation_time_1e10_W_per_m_K2_s": {"300 K": 8.9}, "doping_at_that_power_factor_per_cm3": {"300 K": 3e+20}, "seebeck_coefficient_at_that_power_factor_microvolt_per_K": {"300 K": 102}}, "gap_of_these_bands_eV": 1.02}, "ground_state": {"method": "r²SCAN+rVV10", "program": "dft", "energy_above_hull_meV_per_atom": 32, "magnetic_order": "none"}, "notes_on_the_results": {"notes": ["The bands are r²SCAN's, corrected by a fit to HSE06's own levels at 38 k-points. Near the edges the fit misses a point that is left out of it by about 4 meV, on average.", "The bands have a gap of 1.02 eV, against a gap of 0.42 eV in r²SCAN with spin–orbit coupling.", "Within 0.3 eV of their top, the valence bands have maxima at Γ (one valley, shared by 2 bands).", "The undoped crystal's own electrons and holes change the coefficient by 10 μV/K or more up to 10¹⁸ per cm³ at 900 K, and the second set's often at heavier doping and lower temperature too. Those values hang on the gap, and on giving electrons and holes the same relaxation time.", "The undoped values hang on the gap, and the coefficient above all on the assumption that electrons and holes have the same relaxation time. At 600 and 900 K they hold only for a perfect crystal, since a real one's defects can outnumber so few carriers. At 600 K the coefficient can be tens of μV/K off, since the sums count no state over 18 kT from the Fermi level. At 300 K the gap is too wide for the sums to give them.", "The highest power factor is sought among the dopings of 10¹⁷ to 10²¹ per cm³ that give the coefficient the carriers' own sign, and leave the Fermi level within 0.5 eV of the gap. At 900 K it is still rising at one of those limits. At 300 K its coefficient is under 100 μV/K in size, so the carriers' own conduction of heat would leave a poor thermoelectric.", "The remaining notes are on the crystal's structure and ground state.", "In r²SCAN+rVV10, a gap as narrow as this crystal's is often half the real one, or less."]}, "run_times": {"this_property": ["r²SCAN single point, 2 runs (12 atoms): 14 s (36 k-points) and 30 s (120 k-points) on 4 vCPUs (AMD EPYC).", "r²SCAN single point with band energies (12 atoms, 96 k-points, bands at 92 k-points): 23 s on 16 vCPUs (AMD EPYC).", "r²SCAN single point with band energies (12 atoms, 96 k-points, bands at 4 k-points): 19 s on 4 vCPUs (AMD EPYC).", "r²SCAN+SOC single point with band energies, 7 runs (12 atoms, 72 k-points): from 17 s (bands at 4 k-points) to 44 s (bands at 62 k-points) on 16 vCPUs (AMD EPYC), summing to 3.2 min.", "Gaussian-process model of a hybrid's correction to the bands, 3 runs: 1 to 2 s each on 4 vCPUs (AMD EPYC), summing to 4 s.", "HSE06+SOC single point with band energies, 4 runs (12 atoms, 3×3×3 k-mesh, light settings): from 92 s to 1.9 min (both of those: bands at 6 k-points) on 32 vCPUs (AMD EPYC), summing to 6.6 min.", "BoltzTraP2, band interpolation and Boltzmann transport (12 atoms, 14 bands, 140 irreducible k-points): 8 s on 4 vCPUs (AMD EPYC).", "BoltzTraP2, band interpolation and search for valleys (12 atoms, 14 bands, 140 irreducible k-points): 7 s on 4 vCPUs (AMD EPYC).", "Together these used 4.6 vCPU-hours."]}}